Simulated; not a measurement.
{"formula": "SrAu9Al3", "space_group": "C2/m", "property": "relaxed structure and formation energy", "method": {"name": "r²SCAN", "program": "dft", "known_error": "On alloys and other crystals with few anions or none in our tests, it missed measured formation enthalpies by 0.05 eV per atom and volumes by 1.5% on average. Its competing phases and elements may have used any of our builds. Put on one zero, their energies agreed within 0.13 meV per atom in nine of ten, but about one magnetic run in fifty ended in another state."}, "notes": ["A learned potential took the relaxation's first steps, and DFT finished it. No distortion of lower symmetry was looked for, except any that an order of spins or orbitals brings, so the crystal may be unstable against one.", "The values with spin–orbit coupling rest on a further run, with no atom moved. All the others leave it out.", "The hull is built from a list of measured and predicted phases of these elements, in the same method. Most of those were relaxed by a learned potential and then loosely by DFT, which in a few left the potential's cell as it was.", "In our tests the cohesive energies of 22 transition metals missed by 0.4 eV per atom on average, and a compound carries its elements' errors in proportion.", "The states at the Fermi level are averaged over about 0.1 eV.", "A label such as Au1 counts that element's sites, in the structure's order.", "The formation energy is relative to fcc Sr (ferromagnetic in r²SCAN, unlike the real metal; the moments lower that metal by about 8 meV per Sr atom), fcc Au and fcc Al.", "Our list of phases has no other structure of this formula, so none was compared."], "structure": {"cell": {"a": 5.441, "b": 13.643, "c": 6.754, "beta": 108.21}, "sites": [["Sr", "2a", 0, 0, 0], ["Au", "2c", 0, 0, 0.5], ["Au", "8j", 0.0754, 0.3889, 0.2196], ["Au", "8j", 0.1277, 0.177, 0.327], ["Al", "2d", 0, 0.5, 0.5], ["Al", "4e", 0.25, 0.25, 0]], "relaxed_in": "r²SCAN", "before_relaxation": {"source": "a guess, made by putting other elements into another crystal's structure, and relaxing or resizing it with learned potentials", "space_group": "C2/m", "cell": {"a": 5.498, "b": 13.508, "c": 6.838, "beta": 109.71}, "sites": [["Sr", "2a", 0, 0, 0], ["Au", "2c", 0, 0, 0.5], ["Au", "8j", 0.0811, 0.3884, 0.2204], ["Au", "8j", 0.1356, 0.1757, 0.3237], ["Al", "2d", 0, 0.5, 0.5], ["Al", "4e", 0.25, 0.25, 0]]}}, "values": {"formation_energy_eV_per_atom": -0.427, "energy_above_hull_meV_per_atom": 7, "cohesive_energy_eV_per_atom": 3.76, "band_gap_eV": 0.0, "states_at_fermi_level_per_eV_per_atom": 0.3, "unenhanced_sommerfeld_coefficient_mJ_per_K2_per_mol_of_atoms": 0.7, "density_g_per_cm3": 13.54, "volume_Å3_per_atom": 18.32, "magnetic_order": "none", "formation_energy_with_spin_orbit_eV_per_atom": -0.435, "band_gap_with_spin_orbit_eV": 0.0, "states_at_fermi_level_with_spin_orbit_per_eV_per_atom": 0.3, "dimensions_of_bonding": 3, "is_polar": false, "nearest_neighbours_Å": {"Au–Al": 2.56, "Sr–Au": 3.2}, "neighbours": {"Sr": "14 Au (4 at 3.20, 6 at 3.38 and 4 at 3.46 Å) and 6 Al (2 at 3.61 and 4 at 3.67 Å)", "Au1": "2 Al at 2.72 Å, 8 Au (4 at 2.86 and 4 at 2.91 Å) and 2 Sr at 3.38 Å [icosahedron]", "Au2": "3 Al (1 at 2.56, 1 at 2.70 and 1 at 2.75 Å), 7 Au at 2.82 to 3.12 Å and 2 Sr at 3.38 and 3.46 Å [distorted icosahedron]", "Au3": "3 Al (2 at 2.69 and 1 at 3.13 Å), 9 Au at 2.86 to 3.37 Å and 1 Sr at 3.20 Å", "Al1": "10 Au (4 at 2.56, 2 at 2.72 and 4 at 3.13 Å) and 2 Sr at 3.61 Å", "Al2": "8 Au (4 at 2.69, 2 at 2.70 and 2 at 2.75 Å) and 2 Al at 2.72 Å"}, "lowest_mixture_of_other_formulas": [{"formula": "Au7Al4", "space_group": "P2_1/m", "share_of_atoms": 0.508, "formation_energy_eV_per_atom": -0.349, "structure_is_from": "our own calculations"}, {"formula": "SrAu5", "space_group": "P6/mmm", "share_of_atoms": 0.277, "formation_energy_eV_per_atom": -0.482, "structure_is_from": "the Materials Project"}, {"formula": "Sr2Au9Al3", "space_group": "C2/c", "share_of_atoms": 0.215, "formation_energy_eV_per_atom": -0.571, "structure_is_from": "Alexandria"}], "energy_above_that_mixture_meV_per_atom": 7}, "notes_on_the_results": {"notes": ["The relaxed crystal is itself among the listed phases, one built by analogy with a form of SrAu₉Zn₃.", "No lower state came from starting with parallel spins."]}, "run_times": {"relaxation_and_ground_state": ["The learned potential PET-MAD, first guess at the structure, which DFT may not use (13 atoms): 12 s on 4 vCPUs (AMD EPYC).", "r²SCAN single point, 2 runs (13 atoms): 18 s (40 k-points, spin-polarised) and 18 s (160 k-points, light settings) on 4 vCPUs (AMD EPYC).", "r²SCAN single point, 3 runs (13 atoms): from 10 s (160 k-points, spin-polarised, light settings) to 16 s (420 k-points) on 16 vCPUs (AMD EPYC), summing to 38 s.", "r²SCAN relaxation, 2 runs (13 atoms): 17 s (192 k-points, 6 steps) and 28 s (420 k-points, 5 steps) on 16 vCPUs (AMD EPYC).", "r²SCAN single point with band energies (13 atoms, 240 k-points, bands at 294 k-points): 22 s on 16 vCPUs (AMD EPYC).", "r²SCAN single point with density of states (13 atoms, 81 k-points, 648-point k-mesh for the density of states): 11 s on 16 vCPUs (AMD EPYC).", "r²SCAN+SOC single point with density of states (13 atoms, 81 k-points, 648-point k-mesh for the density of states): 60 s on 16 vCPUs (AMD EPYC).", "Together these used 50 vCPU-minutes."]}}